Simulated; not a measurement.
{"formula": "Ba2LaTaO6", "space_group": "P2_1/c", "property": "point defect", "of": {"defect": "Y on Ba's site"}, "method": {"name": "HSE06 supercell at one k-point, with the atoms held where r²SCAN left them after a search in PBEsol, and corrected for its size", "program": "VASP 6.6.1, with our DFT code for the band gap and the permittivities, and pydefect 0.10.1 for the correction"}, "notes": ["Charges from +1 to −1 were calculated, in a supercell of 80 atoms whose images lie 12.2 Å apart. There, at one mean-value k-point, away from Γ, VASP relaxed twelve defect structures with PBEsol, and then, with r²SCAN, the best at each charge that the defect held. A relaxation stops, often at its first step in the second functional, once it is predicted to gain under 4 meV more in the first or 8 meV in the second, and that gain is counted. One that runs out of steps may have up to 50 meV left. The size correction (after Kumagai and Oba) uses a static permittivity of 31 to 47 by axis.", "Only the nearest neighbours are listed, so longer bonds may be left out.", "In such a compound of Ta, HSE06's gap may be too wide as well as too narrow, and the levels' depths err with it.", "The remaining notes are on the crystal's structure and ground state.", "In a wide-gap oxide of Ti, V, Nb, Ta, Mo or W, the gap in r²SCAN is typically 0 to 15% below the measured edge of absorption, by our tests."], "caution": "Some of these results are doubtful; see the notes after them.", "values": {"host_band_gap_eV": 5.09, "stable_charges": [1, 0], "further_charges_may_be_stable": true, "transition_levels": [{"charges": "+1/0", "above_valence_band_eV": null, "below_conduction_band_eV": null}]}, "structure": {"cell": {"a": 6.165, "b": 6.097, "c": 10.537, "beta": 125.15}, "sites": [["Ba", "4e", 0.2585, 0.0067, 0.752], ["La", "2a", 0, 0, 0], ["Ta", "2d", 0.5, 0, 0.5], ["O", "4e", 0.2029, 0.0045, 0.2737], ["O", "4e", 0.3053, 0.7222, 0.0387], ["O", "4e", 0.3227, 0.2395, 0.5391]], "relaxed_in": "r²SCAN", "starting_structure": "a calculated one from the Materials Project"}, "ground_state": {"method": "r²SCAN", "program": "our DFT code", "energy_above_hull_meV_per_atom": 0, "magnetic_order": "none"}, "notes_on_the_results": {"notes": ["VASP then ran HSE06 on four of the defect's structures and on the perfect cell, with the atoms held. Those are the states that were stable in r²SCAN or might become so, and the hybrid hasn't tested any other charge. The valence-band top is the perfect cell's highest level, moved by r²SCAN's step from its k-point to the true top, and the gap of 5.1 eV is HSE06's by our DFT code. These values leave out spin–orbit coupling, which narrows the ground state's gap by 0.02 eV.", "As the Fermi level rises through the gap, the defect's charge goes from +1 to 0. (+1/0) isn't settled: at a charge of 0, the study in r²SCAN, with self-interaction taken out, traps its electron, and the hybrid binds it less than that study does, and by under 0.6 eV if at all, on a structure from that study. It isn't known whether the defect can turn negative.", "Counting from the valence-band top, the study from r²SCAN's energies, in the same gap, has (+1/0) at 4.68 eV. That study's energy at a charge of 0 isn't plain r²SCAN's, whose self-interaction tends to spread a carrier. The trapped electron's energy is taken from its orbital, as calculated in the same structure without that carrier.", "At a charge of +1, it has 6 O at 2.32 to 2.42 Å, where Ba had 8 O at 2.70 to 3.21 Å (of which 3 O are now 3.48 to 3.93 Å away), and lies 0.7 Å off the site.", "With self-interaction taken out, the study in r²SCAN traps an electron 0.41 eV from the conduction-band bottom, at a charge of 0. Methods can differ by half an eV or more on such a carrier, even on one structure.", "These further numbers aren't settled. A state at a charge of 0 isn't counted, since a carrier is bound less than in r²SCAN with its self-interaction taken out. If it is counted, then by HSE06's own states, at +1, 0 and −1, (+1/0) lies 0.01 eV below the conduction-band bottom.", "No starting structure put a second electron into the first one's distortion, so a state with two may lie lower than any here, which would deepen its level or add one."], "on_the_method": {"known_error": "Twenty donors' levels were 0.13 eV from measured ones on average, but the eight deeper than 0.1 eV were 0.3 off and the worst 1.2."}}, "run_times": {"this_property": ["Our DFT code, r²SCAN single point (20 atoms, 36 k-points): 9 s on 4 vCPUs (AMD EPYC).", "Our DFT code, r²SCAN single point (20 atoms, 108 k-points): 12 s on 16 vCPUs (AMD EPYC).", "Our DFT code, HSE06 single point with band energies (20 atoms, 18 k-points, bands at 4 k-points): 1.7 min on 16 vCPUs (AMD EPYC).", "Our DFT code, r²SCAN single point with band energies (20 atoms, 75 k-points, bands at 4 k-points): 13 s on 4 vCPUs (AMD EPYC).", "Our DFT code, r²SCAN DFPT Γ-point phonons, permittivity and Born charges with their ground state (20 atoms, 36 k-points, further k-points of its own for the field's response): 80 s on 16 vCPUs (AMD EPYC).", "pydefect, finite-size charge corrections, 24 runs: 2 to 3 s each on 4 vCPUs, summing to 49 s.", "Its runs, timed or not, include those on the perfect crystal, and the semilocal search for the defect's structures."]}}